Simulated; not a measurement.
{"formula": "Sc4InSbN2", "space_group": "P-6m2", "property": "plasma frequency and Fermi velocity", "method": {"name": "r²SCAN", "program": "The DFT code and BoltzTraP2 26.3.1", "known_error": "In our tests on 28 metals, its plasma frequencies missed the measured ones by 13% in the median and were mostly too high, most of all in the magnets Fe and FeSn, at 1.7 and 2.6 times the measured."}, "notes": ["BoltzTraP2 interpolated the bands from 132 irreducible k-points. The sums over the Fermi surface are at 300 K, without spin–orbit coupling. The plasma frequency is Drude's, unscreened. All electrons are taken to have one mean free path λ, which isn't calculated. Correlations that make electrons heavier are left out."], "structure": {"cell": {"a": 3.306, "c": 14.374}, "sites": [["Sc", "2g", 0, 0, 0.337], ["Sc", "2h", "1/3", "2/3", 0.1728], ["In", "1a", 0, 0, 0], ["Sb", "1d", "1/3", "2/3", 0.5], ["N", "2i", "2/3", "1/3", 0.2561]], "relaxed_in": "r²SCAN", "starting_structure": "a calculated one from the Open Quantum Materials Database"}, "values": {"plasma_frequency_eV": 3.85, "rms_fermi_velocity_1e5_m_per_s": 4.46, "resistivity_times_mean_free_path_1e-16_ohm_m2": 16.8, "lowest_plasma_frequency_eV": 1.87, "highest_plasma_frequency_eV": 4.53, "resistivity_times_mean_free_path_along_best_axis_1e-16_ohm_m2": 12.9, "resistivity_times_mean_free_path_along_worst_axis_1e-16_ohm_m2": 42.1}, "ground_state": {"method": "r²SCAN", "program": "dft", "energy_above_hull_meV_per_atom": 138, "magnetic_order": "none"}, "notes_on_the_results": {"notes": ["The plasma frequency is 4.53 eV in the ab plane and 1.87 along c, with a root mean square of 3.85. On their own k-mesh, these sums have 0.49 states per eV and atom at the Fermi level.", "The resistivity times λ is 12.9 × 10⁻¹⁶ Ω m² in the ab plane and 42.1 along c, with a harmonic mean of 16.8."]}, "run_times": {"this_property": ["r²SCAN single point with band energies, 2 runs (8 atoms, 432 k-points): 39 s (bands at 72 k-points) and 51 s (bands at 132 k-points) on 4 vCPUs (Intel Xeon).", "r²SCAN single point with band energies (8 atoms, 432 k-points, bands at 320 k-points): 22 s on 16 vCPUs (Intel Xeon).", "BoltzTraP2, band interpolation and Boltzmann transport, 2 runs (8 atoms, 5 bands): 4 s (72 irreducible k-points) and 5 s (132 irreducible k-points) on 4 vCPUs (AMD EPYC).", "Together these used 12 vCPU-minutes."]}}